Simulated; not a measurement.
{"formula": "Sr2ScAlTe5", "space_group": "Cmc2_1", "property": "spin–orbit splittings at the band edges", "method": {"name": "r²SCAN with spin–orbit coupling", "program": "dft", "known_error": "In our tests on 11 semiconductors with no atom heavier than tellurium, r²SCAN's split-off energies were typically 5% under the measured ones (in Carrier and Wei, arXiv:cond-mat/0403409), while its gaps are usually too narrow, and its spin splittings have had only one test against measurement (Sakano et al., arXiv:1205.3005)."}, "notes": ["The bands, and so the gap, were made self-consistent with spin–orbit coupling, with no atom moved.", "Coordinates of k are in the reciprocal axes of the conventional cell.", "The remaining notes are on the crystal's structure and ground state.", "The gap in r²SCAN+rVV10 is typically 20 to 30% too narrow, by our tests.", "With spin–orbit coupling a gap in r²SCAN+rVV10 is usually too narrow, so it needn't be nearer the real one than the gap without."], "structure": {"cell": {"a": 4.298, "b": 19.541, "c": 13.684}, "sites": [["Sr", "4a", 0, 0.1199, 0], ["Sr", "4a", 0, 0.127, 0.3622], ["Sc", "4a", 0, 0.2069, 0.6571], ["Al", "4a", 0, 0.4366, 0.2521], ["Te", "4a", 0, 0.0487, 0.6401], ["Te", "4a", 0, 0.2923, 0.0147], ["Te", "4a", 0, 0.308, 0.3111], ["Te", "4a", 0, 0.3523, 0.6787], ["Te", "4a", 0, 0.5008, 0.4148]], "relaxed_in": "r²SCAN+rVV10", "starting_structure": "a calculated one from the Alexandria database"}, "values": {"r²SCAN_gap_without_the_coupling_eV": 1.26, "r²SCAN_gap_with_the_coupling_eV": 1.04, "valence_top_at": "Γ", "conduction_bottom_at": "zone-boundary point k = (0, 1, 0)", "valence_spin_splitting_meV": 0, "valence_spin_splitting_coefficient_α_eV_Å": 0.05, "conduction_spin_splitting_meV": 0, "conduction_spin_splitting_coefficient_α_eV_Å": 0.06}, "ground_state": {"method": "r²SCAN+rVV10", "program": "dft", "energy_above_hull_meV_per_atom": 16, "magnetic_order": "none"}, "notes_on_the_results": {"notes": ["Without the coupling, the valence edge at Γ has three levels within 43 meV. With it, the second pair of levels there lies 15 meV lower than the first, and the third 390 meV lower. The closest fit to one threefold level has a split-off energy of 381 meV. That doesn't count as a value, since without the coupling another level lies 348 meV lower, and the coupling here may be strong enough to mingle the two.", "Without the coupling, the conduction edge isn't a threefold level that lies clear of the other bands, so it gets no split-off energy.", "Spins at the valence edge: the band's two branches lie within 1 meV of each other. Near Γ they part by 2αk, with a linear coefficient α of 0.05 eV Å along [1 0 0] and next to nothing across it. The spins mix Rashba's pattern with Dresselhaus's. Their component along any one axis makes up at most 86% of their squared length, with each direction of k weighted by its splitting squared. Rashba's pattern makes up 84% of the spins' squared length, with the same weights.", "Spins at the conduction edge: the band's two branches lie within 1 meV of each other. Near the zone-boundary point k = (0, 1, 0) they part by 2αk, with a linear coefficient α of 0.06 eV Å along [1 0 0] and next to nothing across it. The spins keep mostly to one axis, along [0 1 0]. Their component along it makes up 100% of their squared length, with each direction of k weighted by its splitting squared. Rashba's pattern makes up 54% of the spins' squared length, with the same weights."]}, "run_times": {"this_property": ["r²SCAN single point, 2 runs (18 atoms): 20 s (20 k-points) and 46 s (80 k-points) on 4 vCPUs (AMD EPYC).", "r²SCAN single point with band energies (18 atoms, 20 k-points, bands at 54 k-points): 27 s on 16 vCPUs (AMD EPYC).", "r²SCAN single point with band energies (18 atoms, 20 k-points, bands at 10 k-points): 24 s on 4 vCPUs (AMD EPYC).", "r²SCAN+SOC single point with band energies (18 atoms, 20 k-points, with a search for the band edges over many further k-points): 2.6 min on 16 vCPUs (AMD EPYC).", "Together these used 54 vCPU-minutes."]}}